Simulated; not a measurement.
{"formula": "Zn2Ni11O13", "space_group": "Immm", "property": "band gap", "method": {"name": "HSE06, without phonons or spin–orbit coupling", "program": "dft", "known_error": "In our tests on 44 magnetic insulators of 3d metals, HSE06 missed the measured gap, mostly an edge of absorption, by 0.7 eV on average, and was usually too wide."}, "notes": ["Whether the gap is direct is judged in the zone of the magnetic cell, which is twice as large as the crystal's primitive cell and folds its bands.", "Excitations within a partly filled d shell can absorb light far below this gap.", "The remaining notes are on the crystal's structure and ground state.", "r²SCAN+U can choose the wrong magnetic order, or give one to a crystal that really has none."], "values": {"band_gap_eV": 4.14, "gap_type": "indirect", "least_direct_gap_eV": 4.18, "sizes_of_the_largest_moments_within_atomic_spheres_μB": {"Ni": 1.69}}, "structure": {"cell": {"a": 2.967, "b": 4.193, "c": 38.604}, "sites": [["Zn", "4i", 0, 0, 0.1537], ["Ni", "2a", 0, 0, 0], ["Ni", "4i", 0, 0, 0.0764], ["Ni", "4i", 0, 0, 0.231], ["Ni", "4i", 0, 0, 0.3076], ["Ni", "4i", 0, 0, 0.3851], ["Ni", "4i", 0, 0, 0.4617], ["O", "2d", 0.5, 0, 0.5], ["O", "4j", 0.5, 0, 0.0382], ["O", "4j", 0.5, 0, 0.1144], ["O", "4j", 0.5, 0, 0.193], ["O", "4j", 0.5, 0, 0.2694], ["O", "4j", 0.5, 0, 0.3463], ["O", "4j", 0.5, 0, 0.4234]], "relaxed_in": "r²SCAN+U (U = 2.4 eV on Ni)", "starting_structure": "a calculated one from the Materials Project"}, "ground_state": {"method": "r²SCAN+U", "program": "dft", "energy_above_hull_meV_per_atom": 18, "band_gap_eV": 3.11, "magnetic_order": "antiferromagnetic"}, "run_times": {"this_property": ["HSE06 single point with band energies (52 atoms, 15 k-points, bands at 8 k-points, spin-polarised): 2.8 min on 32 vCPUs (Intel Xeon)."]}}